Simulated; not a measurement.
{"material": "amorphous Ti₄₇Si₂₇Hf₂₆ oxide", "family": "amorphous high-κ oxides", "design": {"base": "Ti", "second": "Hf", "second_percent": 26, "third": "Si", "third_percent": 27, "fourth": null, "fourth_percent": 0, "nitrogen": 0}, "nominal_atomic_percent": {"Hf": 8.67, "O": 66.67, "Si": 9.0, "Ti": 15.67}, "method": "One cell of this glass, which learned potentials quenched from the melt and DFT then relaxed. One cell's values scatter about the glass's. Springs kept the hot anions from pairing. So fast a quench leaves more disorder than a real glass has, and the composition may really crystallise or unmix. VASP then calculated the cells in r²SCAN+rVV10 at one k-point, without spin. A cell counts as relaxed if no force is over 0.15 eV/Å. A learned potential proposes how the ions follow a strain or a field, and directions in which it slides are pinned. That can leave one cell's modulus a fifth too high. The moduli are Voigt's averages, an upper bound. Neighbours are counted within 1.32 times the cation's usual distance to its three nearest anions, and their means are over the cations. The mean bond length averages each kind of bond's median. The formation energy is from the elements' crystals and molecules, whose runs had their own cutoff and k-meshes, with no correction. The electrons' responses are plain r²SCAN's. The spectrum is of independent electrons on a finer mesh, with the empty bands raised by HSE06's shift. Tauc's line is fitted where α is 30,000 to 200,000 per cm, and no gap is given where it ends well below the cells' lowest transitions. The index is at 633 nm, from ε∞ in a finite field, with that spectrum's dispersion.", "check_against_measurements": {"summary": "Against measurements on dense films and bulk glasses of oxides and oxynitrides, this method's mean error, and its root-mean-square error in a change, were: density 1% low and 5% (45 cases); Young's modulus 18% low and 21% (29 cases); index 1% high and 3% (34 cases); dielectric constant κ 3% low and 37% (76 cases); Tauc gap 13% low and 23% (31 cases, and 1 with no value). Over amorphous materials of all sorts, they were 1% high and 2% for 50 bond lengths, and 1% high and 13% for 53 coordination numbers. No formation energy or thermal conductivity was compared.", "properties": {"density": {"bar": "met", "least_change_taken_as_resolved": "12%"}, "Young's modulus": {"bar": "missed, with an error in a change of 21% (23% among films), against a bar of 11% and 64% for predicting no change", "least_change_taken_as_resolved": "26%"}, "refractive index": {"bar": "missed, with an error in a change of 4.1% among films, against a bar of 3.5% and 19% for predicting no change", "least_change_taken_as_resolved": "7%"}, "dielectric constant κ": {"bar": "missed, with an error in a change of 37% (45% among films), against a bar of 15% and 90% for predicting no change", "least_change_taken_as_resolved": "57%"}, "Tauc gap": {"bar": "missed, with an error in a change of 23%, against a bar of 9% and 39% for predicting no change", "least_change_taken_as_resolved": "26%"}, "mean bond length": {"bar": "missed, with an error in a change of 2.7% among films, against a bar of 2% and 22% for predicting no change", "least_change_taken_as_resolved": "4%"}, "mean coordination number": {"bar": "missed, with an error in a change of 13% (15% among films), against a bar of 10% and 69% for predicting no change", "least_change_taken_as_resolved": "17%"}}}, "atoms_in_the_cell": {"Hf": 9, "O": 66, "Si": 9, "Ti": 15}, "density_g_per_cm3": 4.8, "youngs_modulus_gpa": 91.008, "mean_coordination": 5.0, "mean_bond_length_angstrom": 1.899, "formation_energy_ev_per_atom": -3.286, "static_dielectric_constant": 12.699, "refractive_index": 1.999, "tauc_gap_ev": 4.639, "bulk_modulus_gpa": 79.18, "shear_modulus_gpa": 34.777, "electronic_dielectric_constant": 3.844, "hse06_gap_between_levels_at_gamma_ev": 4.339, "failures": [], "structure_from_the_learned_potential": {"cubic_cell_side_angstrom": 10.8, "positions_angstrom": {"Hf": [[5.191, 10.642, 3.501], [5.651, 6.769, 2.928], [8.096, 9.339, 2.873], [3.05, 10.155, 0.257], [8.728, 0.015, 10.034], [3.542, 9.052, 6.5], [5.42, 3.105, 4.053], [8.447, 1.424, 2.027], [0.384, 9.034, 8.634]], "O": [[2.073, 2.562, 3.199], [3.688, 8.247, 10.753], [9.389, 9.893, 8.184], [1.118, 9.73, 4.024], [10.044, 9.2, 10.431], [7.78, 1.814, 0.025], [6.566, 6.409, 1.262], [2.176, 1.132, 0.908], [0.543, 1.453, 4.985], [1.236, 7.598, 9.956], [0.883, 3.098, 0.076], [9.604, 2.742, 6.535], [10.359, 7.251, 8.088], [3.818, 3.368, 0.94], [4.137, 5.523, 10.287], [8.816, 4.503, 4.688], [3.755, 10.03, 2.163], [10.237, 9.926, 5.693], [10.113, 4.399, 8.657], [1.754, 4.657, 4.783], [8.035, 6.726, 9.613], [3.672, 7.224, 2.714], [5.868, 6.378, 8.048], [1.551, 8.858, 1.516], [2.91, 0.236, 6.551], [9.561, 8.164, 2.176], [8.069, 8.811, 4.885], [3.291, 3.3, 9.172], [6.957, 0.289, 8.796], [4.905, 1.76, 7.612], [1.505, 8.65, 6.832], [1.548, 10.45, 9.639], [1.56, 3.25, 7.236], [10.157, 6.363, 0.223], [5.312, 0.763, 5.352], [5.062, 9.73, 7.545], [7.603, 2.863, 8.313], [4.544, 4.894, 3.584], [1.96, 4.992, 2.062], [1.759, 7.315, 4.202], [6.939, 6.401, 4.391], [8.103, 5.596, 6.916], [3.795, 9.411, 4.536], [10.058, 0.851, 0.745], [3.526, 7.463, 8.126], [6.421, 8.66, 9.449], [9.634, 2.881, 2.679], [9.989, 7.125, 5.286], [4.658, 10.672, 10.051], [1.779, 5.414, 8.847], [7.986, 10.24, 1.006], [3.754, 4.965, 7.179], [8.778, 5.38, 2.242], [7.129, 0.392, 3.209], [7.772, 0.491, 6.282], [8.113, 4.284, 10.627], [5.755, 3.384, 10.034], [7.19, 3.249, 2.962], [6.639, 3.075, 5.833], [10.267, 1.415, 9.052], [6.145, 8.749, 2.936], [4.8, 1.705, 2.93], [4.449, 7.228, 5.855], [7.653, 8.07, 7.185], [3.624, 2.616, 5.434], [9.613, 0.099, 3.311]], "Si": [[10.789, 0.069, 4.433], [2.585, 4.232, 8.058], [4.285, 3.914, 10.309], [7.03, 7.403, 8.586], [4.073, 1.277, 6.294], [7.314, 3.096, 9.929], [4.474, 6.422, 7.235], [8.647, 4.079, 3.131], [5.686, 10.039, 9.0]], "Ti": [[2.642, 8.778, 3.072], [6.658, 1.615, 7.231], [1.794, 2.854, 4.906], [8.164, 6.905, 5.589], [10.76, 8.069, 0.857], [2.124, 3.128, 1.462], [8.511, 9.729, 6.489], [8.199, 5.908, 0.544], [2.68, 5.637, 3.512], [3.048, 6.932, 9.848], [10.776, 6.026, 9.248], [10.615, 2.862, 7.953], [0.695, 1.311, 10.594], [8.238, 3.948, 6.306], [0.565, 8.232, 5.253]]}}, "structure_relaxed_by_dft": {"cubic_cell_side_angstrom": 10.792, "positions_angstrom": {"Hf": [[5.175, 10.628, 3.496], [5.634, 6.754, 2.926], [8.078, 9.33, 2.868], [3.042, 10.16, 0.252], [8.727, 0.013, 10.023], [3.53, 9.034, 6.492], [5.419, 3.105, 4.053], [8.427, 1.427, 2.032], [0.383, 9.023, 8.622]], "O": [[2.069, 2.552, 3.206], [3.692, 8.255, 10.725], [9.39, 9.903, 8.177], [1.098, 9.709, 4.012], [10.021, 9.179, 10.42], [7.781, 1.805, 0.015], [6.568, 6.39, 1.268], [2.181, 1.147, 0.9], [0.549, 1.436, 4.997], [1.231, 7.595, 9.932], [0.875, 3.12, 0.1], [9.593, 2.723, 6.516], [10.333, 7.244, 8.075], [3.824, 3.374, 0.959], [4.122, 5.519, 10.277], [8.82, 4.485, 4.686], [3.743, 10.024, 2.155], [10.222, 9.909, 5.696], [10.1, 4.387, 8.616], [1.749, 4.656, 4.799], [8.049, 6.724, 9.613], [3.661, 7.22, 2.704], [5.861, 6.392, 8.057], [1.553, 8.852, 1.497], [2.902, 0.226, 6.555], [9.549, 8.145, 2.174], [8.045, 8.814, 4.893], [3.287, 3.292, 9.174], [6.957, 0.289, 8.766], [4.901, 1.753, 7.616], [1.502, 8.64, 6.834], [1.528, 10.438, 9.641], [1.57, 3.239, 7.223], [10.171, 6.346, 0.221], [5.309, 0.763, 5.356], [5.061, 9.704, 7.536], [7.602, 2.86, 8.305], [4.54, 4.9, 3.591], [1.961, 5.002, 2.071], [1.764, 7.314, 4.207], [6.943, 6.398, 4.372], [8.085, 5.612, 6.909], [3.782, 9.407, 4.528], [10.055, 0.846, 0.752], [3.512, 7.459, 8.109], [6.441, 8.671, 9.463], [9.651, 2.87, 2.663], [9.979, 7.11, 5.274], [4.654, 10.673, 10.037], [1.772, 5.41, 8.824], [7.992, 10.235, 1.013], [3.763, 4.954, 7.176], [8.802, 5.379, 2.243], [7.115, 0.384, 3.208], [7.775, 0.515, 6.245], [8.134, 4.284, 10.617], [5.761, 3.393, 10.03], [7.198, 3.24, 2.956], [6.634, 3.087, 5.828], [10.254, 1.423, 9.057], [6.131, 8.735, 2.943], [4.793, 1.707, 2.933], [4.448, 7.214, 5.835], [7.648, 8.072, 7.191], [3.622, 2.614, 5.43], [9.588, 0.093, 3.319]], "Si": [[10.77, 0.061, 4.434], [2.59, 4.225, 8.052], [4.285, 3.908, 10.309], [7.034, 7.404, 8.593], [4.063, 1.275, 6.297], [7.321, 3.1, 9.922], [4.475, 6.418, 7.228], [8.663, 4.069, 3.124], [5.686, 10.034, 8.989]], "Ti": [[2.639, 8.772, 3.067], [6.652, 1.615, 7.216], [1.788, 2.855, 4.915], [8.15, 6.917, 5.581], [10.751, 8.057, 0.854], [2.127, 3.129, 1.475], [8.489, 9.736, 6.497], [8.204, 5.911, 0.554], [2.677, 5.639, 3.525], [3.039, 6.931, 9.841], [10.76, 6.01, 9.231], [10.611, 2.846, 7.924], [0.684, 1.331, 10.595], [8.232, 3.956, 6.308], [0.559, 8.214, 5.255]]}}, "run_times": ["melt and quench on the learned potential PET-MAD-S 1.6 (with VASP's single points, to correct its pressure), 6 runs (99 to 102 atoms): 4,249 to 7,494 s each on 4 vCPUs (AMD EPYC, Intel Xeon).", "r²SCAN+rVV10 relaxation in VASP, 6 runs (99 to 102 atoms): 353 to 736 s each on 16 vCPUs (AMD EPYC, Intel Xeon).", "r²SCAN response to a field in VASP, 4 runs (99 to 102 atoms): 2,179 to 3,079 s each on 16 vCPUs (AMD EPYC).", "r²SCAN+rVV10 force constants in VASP, 4 runs (99 to 102 atoms): 551 to 1,633 s each on 16 vCPUs (AMD EPYC, Intel Xeon).", "r²SCAN+rVV10 elastic constants in VASP, 6 runs (99 to 102 atoms): 877 to 2,487 s each on 16 vCPUs (AMD EPYC, Intel Xeon).", "HSE06 levels in VASP, 4 runs (99 to 102 atoms): 169 to 292 s each on 16 vCPUs (AMD EPYC, Intel Xeon).", "r²SCAN optical spectrum in VASP, 4 runs (99 to 102 atoms): 662 to 1,030 s each on 16 vCPUs (AMD EPYC)."]}